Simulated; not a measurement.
{"series": "Core levels of the products of the adsorption of the hydrogen halides on amorphous Ta₂O₅ with 4.7 OH per nm²", "what_changes": "the halogen", "about": "These values are gathered from the members' own records, and the series may have further members that aren't given here. A pair of members is compared in the methods that have both. The methods disagree on it if two put it in opposite orders, each by more than any stated margin, and it's otherwise too close to tell if one is within that margin. Signs are counted likewise. A percentage is null where the mean size is within the margin. Agreement between methods doesn't show that they're right.", "quantities": [{"quantity": "shift of the named atom's line from the free molecule's, in eV", "methods_and_checks": ["Plane-wave PAW DFT in VASP 6.6.1, as the difference of total energies with and without a core hole, corrected on a surface for the hole's periodic images. Each functional takes the same structure, which r²SCAN+rVV10 in our DFT code relaxed, mostly from a learned potential's proposal. Each element's binding energies are tied to one measured line, so the functionals' agreement on their size shows little, and it's their changes between members that test them. The runs have a frozen core, and on our test molecules r²SCAN's 2p shifts of Al, Si, P and S were on average 6 to 7% larger than all-electron PySCF's, by up to 0.6 eV, and some metals' were off by as large a share or more. A small shift whose initial- and final-state parts nearly cancel can be off by a larger one. A member with unlike atoms of an element gives the sort that its note names. Unless the quantity names an element, that atom can be of another element from one member to the next, as the one that binds comes first. Outside metals each face has its own zero, its vacuum level, so a change of binding energy between faces includes that of their potentials, and spectra wouldn't show it as it stands. Members can differ in their site and coverage, and their own records have the known errors."], "members": [{"member": "HCl", "note": "2p3/2 of Cl, bonded to Ta of the surface; counted from free HCl's Cl bonded to H; its sort is unchecked against measurements", "r²SCAN": -4.51, "HSE06": -4.48, "PBEsol": -4.47}, {"member": "HBr", "note": "3d5/2 of Br, bonded to Ta of the surface; counted from free HBr's Br bonded to H; its sort is unchecked against measurements", "r²SCAN": -4.22, "HSE06": -4.18, "PBEsol": -4.16}], "agreement": {"margin": 0.1, "all methods": {"on_each_member's_sign": {"agree": 2, "disagree": 0}, "on_each_pair's_order": {"agree": 1, "disagree": 0}}, "HSE06 against r²SCAN": {"on_each_member's_sign": {"agree": 2, "disagree": 0}, "on_each_pair's_order": {"agree": 1, "disagree": 0}, "mean_difference": 0.035, "mean_absolute_difference_as_percent_of_the_mean_size": 0.8, "mean_absolute_difference_in_changes_between_members_as_percent_of_their_mean_size": 3.4}, "PBEsol against r²SCAN": {"on_each_member's_sign": {"agree": 2, "disagree": 0}, "on_each_pair's_order": {"agree": 1, "disagree": 0}, "mean_difference": 0.05, "mean_absolute_difference_as_percent_of_the_mean_size": 1.1, "mean_absolute_difference_in_changes_between_members_as_percent_of_their_mean_size": 6.9}}}, {"quantity": "shift from the substrate's own line, of a surface atom that the species has changed, in eV", "methods_and_checks": ["Plane-wave PAW DFT in VASP 6.6.1, as the difference of total energies with and without a core hole, corrected on a surface for the hole's periodic images. Each functional takes the same structure, which r²SCAN+rVV10 in our DFT code relaxed, mostly from a learned potential's proposal. Each element's binding energies are tied to one measured line, so the functionals' agreement on their size shows little, and it's their changes between members that test them. The runs have a frozen core, and on our test molecules r²SCAN's 2p shifts of Al, Si, P and S were on average 6 to 7% larger than all-electron PySCF's, by up to 0.6 eV, and some metals' were off by as large a share or more. A small shift whose initial- and final-state parts nearly cancel can be off by a larger one. A member with unlike atoms of an element gives the sort that its note names. Unless the quantity names an element, that atom can be of another element from one member to the next, as the one that binds comes first. Outside metals each face has its own zero, its vacuum level, so a change of binding energy between faces includes that of their potentials, and spectra wouldn't show it as it stands. Members can differ in their site and coverage, and their own records have the known errors."], "members": [{"member": "HCl", "note": "4f7/2 of surface Ta bonded to 5 O, and to Cl of the species; its sort is unchecked against measurements", "r²SCAN": 0.04, "HSE06": 0.01, "PBEsol": 0.04}, {"member": "HBr", "note": "4f7/2 of surface Ta bonded to 5 O, and to Br of the species; its sort is unchecked against measurements", "r²SCAN": -0.01, "HSE06": -0.05, "PBEsol": -0.01}], "agreement": {"margin": 0.1, "all methods": {"on_each_member's_sign": {"agree": 0, "disagree": 0, "too_close_to_tell": 2}, "on_each_pair's_order": {"agree": 0, "disagree": 0, "too_close_to_tell": 1}}, "HSE06 against r²SCAN": {"on_each_member's_sign": {"agree": 0, "disagree": 0, "too_close_to_tell": 2}, "on_each_pair's_order": {"agree": 0, "disagree": 0, "too_close_to_tell": 1}, "mean_difference": -0.035, "mean_absolute_difference_as_percent_of_the_mean_size": null, "mean_absolute_difference_in_changes_between_members_as_percent_of_their_mean_size": null}, "PBEsol against r²SCAN": {"on_each_member's_sign": {"agree": 0, "disagree": 0, "too_close_to_tell": 2}, "on_each_pair's_order": {"agree": 0, "disagree": 0, "too_close_to_tell": 1}, "mean_difference": 0.0, "mean_absolute_difference_as_percent_of_the_mean_size": null, "mean_absolute_difference_in_changes_between_members_as_percent_of_their_mean_size": null}}}]}